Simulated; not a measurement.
{"formula": "Y3InO6", "space_group": "R-3", "property": "point defect", "of": {"defect": "N on O's site", "site": ["O", "18f", 0.0267, 0.2136, 0.4028]}, "method": {"name": "HSE06 supercell at one k-point, with the atoms held where r²SCAN left them after a search in PBEsol, and corrected for its size, with a higher spin's energy counted from its closed shell's by a second code", "program": "VASP 6.6.1, with our DFT code for the band gap and the permittivities, our DFT code for the energy of a higher spin against its closed shell, and pydefect 0.10.1 for the correction", "known_error": "Only two deep acceptors' levels were checked, which were 0.06 and 0.13 eV deeper than measured. None of those checks against measurement had a state whose energy was counted from its closed shell's by a second code, as one is here."}, "notes": ["The remaining notes are on the crystal's structure and ground state.", "The gap in r²SCAN is typically 20 to 30% too narrow, by our tests."], "caution": "Some of these results are doubtful; see the notes after them.", "structure": {"cell": {"a": 9.52, "c": 11.063}, "sites": [["Y", "18f", 0.0407, 0.2665, 0.2065], ["In", "3a", 0, 0, 0], ["In", "3b", 0, 0, 0.5], ["O", "18f", 0.0267, 0.2136, 0.4028], ["O", "18f", 0.028, 0.1872, 0.8752]], "relaxed_in": "r²SCAN", "starting_structure": "a calculated one from the Alexandria database"}, "values": {"host_band_gap_eV": 5.2, "stable_charges": null, "transition_levels": [{"charges": "+3/+2", "above_valence_band_eV": null, "below_conduction_band_eV": null}, {"charges": "+2/0", "above_valence_band_eV": null, "below_conduction_band_eV": null}, {"charges": "0/-1", "above_valence_band_eV": 2.27, "below_conduction_band_eV": 2.93}]}, "ground_state": {"method": "r²SCAN", "program": "our DFT code", "energy_above_hull_meV_per_atom": 9, "magnetic_order": "none"}, "notes_on_the_results": {"notes": ["Charges from +3 to −1 were calculated, in a supercell of 60 atoms whose images lie 9.5 Å apart. There, at one mean-value k-point, away from Γ, VASP relaxed 20 defect structures with PBEsol, and then, with r²SCAN, the best at each charge that the defect held. A relaxation stops, often at its first step in the second functional, once it is predicted to gain under 4 meV more in the first or 8 meV in the second, and that gain is counted. One that runs out of steps may have up to 50 meV left. The size correction (after Kumagai and Oba) uses a static permittivity of 10.5 to 12.1 by axis. Of two sites it is on the one that is lowest at a charge of −1, by 0.10 eV in PBEsol. Its other charges were started only there, and on another site its levels may differ.", "VASP then ran HSE06 on five of the defect's structures and on the perfect cell, with the atoms held. Those are the states that were stable in r²SCAN or might become so, and the hybrid hasn't tested any other charge. The valence-band top is the perfect cell's highest level, moved by r²SCAN's step from its k-point to the true top, and the gap of 5.2 eV is HSE06's by our DFT code.", "The level (0/−1) lies 2.27 eV above the valence-band top and 2.93 eV below the conduction-band bottom.", "At a charge of −1, it has 1 In at 2.13 Å and 3 Y at 2.19 to 2.31 Å, where O had 1 In at 2.20 Å and 3 Y at 2.22 to 2.34 Å. At a charge of 0, with one unpaired electron and 74% of the atoms' spin on one N, it has 1 In at 2.19 Å and 3 Y at 2.29 to 2.44 Å, where O had 1 In at 2.20 Å and 3 Y at 2.22 to 2.34 Å. At a charge of +2, with one unpaired electron and 63% of the atoms' spin on one N, it has 1 O at 1.43 Å and 2 Y at 2.30 to 2.36 Å, where O had 1 In at 2.20 Å and 3 Y at 2.22 to 2.34 Å (of which 1 Y is now 2.49 Å away and 1 In is now 2.85 Å away), and lies 0.7 Å off the site, and one O atom has moved 0.8 Å towards the defect's site. At a charge of +3, with two unpaired electrons and 83% of the atoms' spin on one N and one O, it has 1 O at 1.30 Å and 2 Y at 2.45 to 2.50 Å, where O had 1 In at 2.20 Å and 3 Y at 2.22 to 2.34 Å (of which 1 Y is now 2.53 Å away and 1 In is now 3.13 Å away), and lies 0.9 Å off the site, and one O atom has moved 0.9 Å towards the defect's site.", "Where a closed shell's last filled and first empty orbitals lay close in energy and were at least partly localised, our DFT code relaxed it in r²SCAN both without spin and as a triplet. For the charge of +3, where they lay 0.40 eV apart, the triplet was then relaxed in VASP too, and there it lies 0.69 eV lower than the closed shell, and so takes its place. Our DFT code then ran HSE06 on both spins, each held at its own structure in r²SCAN. The higher spin's energy is VASP's for the closed shell plus our DFT code's difference, and its atoms' spins are our DFT code's, by Hirshfeld's partition. In HSE06 the triplet at +3 is 0.84 eV lower than the closed shell, and takes its place. No state with opposed spins and no net moment was sought.", "At a charge of +3, HSE06 leaves a force of 1.7 eV/Å, net of any in the perfect cell, on an atom, so that state might gain up to some tenths of an eV by relaxing.", "Each charge's spin was chosen at a k-point that splits degenerate levels, and in PBEsol unless another came close there or a triplet was run as above, so a higher one may be the true one. Only the nearest neighbours are listed, so longer bonds may be left out.", "HSE06 often makes so wide a gap too narrow, by a few tenths of an eV or, in the widest, by over 2 eV, so levels may lie further from one edge or both than is given, and one just inside the true gap may be missed.", "With two or more holes, this defect may have a lower structure than the search found, since the atoms around it can then bond or move in more ways than were tried. So the values that this is likeliest to change aren't given, and the others are for the structures that were found.", "The remaining notes are on the crystal's structure and ground state.", "Learned potentials relaxed some other structures of this formula and put them higher, and DFT didn't calculate them, so one may still be lower."]}, "run_times": {"this_property": ["Our DFT code, r²SCAN single point (20 atoms, 32 k-points): 5 s on 4 vCPUs (AMD EPYC 9R45).", "Our DFT code, HSE06 single point with band energies (20 atoms, 3×3×3 k-mesh, bands at 2 k-points): 82 s on 16 vCPUs (AMD EPYC).", "Our DFT code, r²SCAN single point with band energies (20 atoms, 81 k-points, bands at 4 k-points): 15 s on 4 vCPUs (Intel Xeon Platinum 8259CL).", "Our DFT code, r²SCAN DFPT Γ-point phonons, permittivity and Born charges with their ground state (20 atoms, 32 k-points, further k-points of its own for the field's response): 24 s on 16 vCPUs (AMD EPYC).", "pydefect, finite-size charge corrections, 29 runs: 1 to 3 s each on 4 vCPUs, summing to 60 s.", "Our DFT code, r²SCAN relaxation of a supercell's atoms, to compare its spins, 2 runs (60 atoms, 1 k-point): 61 s (3 steps) and 3.0 min (spin-polarised, 5 steps) on 4 vCPUs (Intel Xeon).", "Our DFT code, HSE06 single point of a supercell, to compare its spins, 2 runs (60 atoms, 1 k-point): 3.9 min and 5.0 min (spin-polarised) on 4 vCPUs (Intel Xeon).", "Its runs, timed or not, include those on the perfect crystal, and the semilocal search for the defect's structures."]}}